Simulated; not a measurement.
{"formula": "SrCaCuAs2", "space_group": "Cmc2_1", "property": "relaxed structure and formation energy", "method": {"name": "r²SCAN", "program": "dft", "known_error": "On compounds other than oxides and halides in our tests, it missed measured formation enthalpies by 0.06 eV per atom and volumes by 1.6% on average. Its competing phases and elements may have used any of our builds. Put on one zero, their energies agreed within 0.13 meV per atom in nine of ten, but about one magnetic run in fifty ended in another state."}, "notes": ["A learned potential took the relaxation's first steps, and DFT finished it. No distortion of lower symmetry was looked for, except any that an order of spins or orbitals brings, so the crystal may be unstable against one.", "The hull is built from a list of measured and predicted phases of these elements, in the same method. Most of those were relaxed by a learned potential and then loosely by DFT, which in a few left the potential's cell as it was.", "In our tests the cohesive energies of 22 transition metals missed by 0.4 eV per atom on average, and a compound carries its elements' errors in proportion.", "The states at the Fermi level are averaged over about 0.1 eV.", "A label such as As1 counts that element's sites, in the structure's order.", "The formation energy is relative to fcc Sr (ferromagnetic in r²SCAN, unlike the real metal; the moments lower that metal by about 8 meV per Sr atom), fcc Ca, fcc Cu and black As (not its usual form).", "Our list of phases has no other structure of this formula, so none was compared."], "structure": {"cell": {"a": 4.261, "b": 16.158, "c": 7.073}, "sites": [["Sr", "4a", 0, 0.2088, 0], ["Ca", "4a", 0, 0.0228, 0.3057], ["Cu", "4a", 0, 0.4107, 0.1598], ["As", "4a", 0, 0.1554, 0.5791], ["As", "4a", 0, 0.4396, 0.5179]], "relaxed_in": "r²SCAN", "before_relaxation": {"source": "a calculated one from the Open Quantum Materials Database", "space_group": "Cmc2_1", "cell": {"a": 4.29, "b": 16.24, "c": 7.065}, "sites": [["Sr", "4a", 0, 0.2088, 0], ["Ca", "4a", 0, 0.0218, 0.3048], ["Cu", "4a", 0, 0.4105, 0.1559], ["As", "4a", 0, 0.1559, 0.5746], ["As", "4a", 0, 0.4387, 0.518]]}}, "values": {"formation_energy_eV_per_atom": -0.995, "energy_above_hull_meV_per_atom": 92, "cohesive_energy_eV_per_atom": 3.7, "band_gap_eV": 0.0, "states_at_fermi_level_per_eV_per_atom": 0.56, "unenhanced_sommerfeld_coefficient_mJ_per_K2_per_mol_of_atoms": 1.33, "density_g_per_cm3": 4.65, "volume_Å3_per_atom": 24.35, "magnetic_order": "none", "dimensions_of_bonding": 3, "is_polar": true, "nearest_neighbours_Å": {"Cu–As": 2.45, "Ca–As": 2.89, "Sr–As": 3.1}, "neighbours": {"Sr": "5 As (1 at 3.10, 2 at 3.11 and 2 at 3.21 Å) [distorted SrAs₅ square pyramid]", "Ca": "6 As at 2.89 to 3.29 Å and 2 Cu at 2.98 Å [CaAs₆ octahedron, uneven bonds, angles 81 to 108°]", "Cu": "4 As (2 at 2.45, 1 at 2.57 and 1 at 2.62 Å) and 2 Ca at 2.98 Å [CuAs₄ tetrahedron, angles 102 to 121°]", "As1": "2 Cu at 2.45 Å (121° apart), 2 Ca at 2.89 and 3.29 Å and 3 Sr (1 at 3.10 and 2 at 3.11 Å)", "As2": "2 Cu at 2.57 and 2.62 Å (123° apart), 4 Ca (2 at 2.93 and 2 at 3.01 Å) and 2 Sr at 3.21 Å"}, "shortest_distances_of_other_pairs_Å": {"Sr–Cu": 3.45, "Ca–Ca": 3.61, "Sr–Ca": 3.7}, "lowest_mixture_of_other_formulas": [{"formula": "SrCaAs2", "space_group": "P6_3/mmc", "share_of_atoms": 0.4, "formation_energy_eV_per_atom": -1.299, "structure_is_from": "our own calculations"}, {"formula": "CaCuAs", "space_group": "P6_3/mmc", "share_of_atoms": 0.3, "formation_energy_eV_per_atom": -0.946, "structure_is_from": "the Materials Project"}, {"formula": "SrCuAs", "space_group": "P6_3/mmc", "share_of_atoms": 0.3, "formation_energy_eV_per_atom": -0.944, "structure_is_from": "the Materials Project"}], "energy_above_that_mixture_meV_per_atom": 92}, "notes_on_the_results": {"notes": ["Through its 5 As, Sr shares a face with 1 Ca, edges with 2 Sr, 1 Ca and 3 Cu, and corners with 4 Sr (Sr–As–Sr 89°), 9 Ca and 4 Cu. Through its 6 As, Ca shares faces with 1 Sr, 2 Ca and 2 Cu, edges with 1 Sr, 2 Ca and 2 Cu, and corners with 9 Sr, 4 Ca (Ca–As–Ca 140°) and 2 Cu. Through its 4 As, Cu shares faces with 2 Ca, edges with 3 Sr and 2 Ca, and corners with 4 Sr, 2 Ca and 4 Cu (Cu–As–Cu 121 to 123°).", "No lower state came from starting with parallel or opposed spins."]}, "run_times": {"relaxation_and_ground_state": ["The learned potential PET-MAD, first guess at the structure, which DFT may not use (10 atoms): 10 s on 4 vCPUs (AMD EPYC).", "r²SCAN single point, 6 runs (10 atoms): from 13 s (160 k-points, light settings) to 41 s (160 k-points, spin-polarised, light settings) on 4 vCPUs, summing to 2.3 min.", "r²SCAN single point, 5 runs (spin-polarised, light settings): from 25 s to 41 s (both of those: 20 atoms, 80 k-points) on 16 vCPUs, summing to 2.5 min.", "r²SCAN relaxation (10 atoms, 162 k-points, 5 steps): 9 s on 16 vCPUs (AMD EPYC).", "r²SCAN single point with band energies (10 atoms, 200 k-points, bands at 175 k-points): 12 s on 16 vCPUs (AMD EPYC).", "Together these used 56 vCPU-minutes."]}}